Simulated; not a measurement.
{"formula": "Cs2CuU3O12", "space_group": "R-3m", "property": "band gap", "method": {"name": "HSE06, without phonons or spin–orbit coupling", "program": "dft", "known_error": "In our tests HSE06 and r²SCAN disagreed on which magnets are half-metals, as on Co₂MnSi and Co₂FeSi, and we have no test of one spin's gap against measurement."}, "notes": ["HSE06 exaggerates a metal's splitting of the spins, and can make a half-metal of one that really has no such gap, or no moments.", "The calculation keeps the crystal's symmetry, so it could miss a gap that needs orbitals or charges to order, or atoms to pair.", "The remaining notes are on the crystal's structure and ground state.", "Without a U, r²SCAN can turn an insulating oxide or halide with moments into a metal.", "r²SCAN can give a metal moments that are too large, or that the real one lacks, and can choose the wrong order."], "values": {"band_gap_eV": 0.0, "gap_of_one_spin_eV": 3.71}, "structure": {"cell": {"a": 7.88, "c": 17.517}, "sites": [["Cs", "6c", 0, 0, 0.3709], ["Cu", "3a", 0, 0, 0], ["U", "9d", 0.5, 0, 0.5], ["O", "18h", 0.1178, 0.8822, 0.9376], ["O", "18h", 0.1265, 0.8735, 0.1982]], "relaxed_in": "r²SCAN", "starting_structure": "a calculated one from the Alexandria database"}, "ground_state": {"method": "r²SCAN", "program": "dft", "energy_above_hull_meV_per_atom": 77, "band_gap_eV": 0.0, "band_gap_with_spin_orbit_eV": 0.0, "magnetic_order": "ferromagnetic"}, "notes_on_the_results": {"notes": ["It is a half-metal in HSE06: the majority spin has a gap of 3.71 eV, with the Fermi level about 0.2 eV above the gap's lower edge.", "In r²SCAN it isn't a half-metal.", "The remaining notes are on the crystal's structure and ground state.", "The ground state's Fermi level lies about 0.2 eV below a gap of about 0.6 eV, with 1 hole between them for every 18 atoms."]}, "run_times": {"this_property": ["HSE06 single point with band energies (18 atoms, 4×4×4 k-mesh, bands at 3 k-points, spin-polarised): 14 min on 16 vCPUs (Intel Xeon).", "HSE06 single point with band energies, 3 runs (18 atoms, 4×4×4 k-mesh, bands at 3 k-points, spin-polarised): 3.7 to 9.1 min each on 32 vCPUs (Intel Xeon), summing to 18 min.", "PBEsol+U single point, 7 runs (18 atoms, 2×2×2 k-mesh, spin-polarised): 22 to 48 s each on 4 vCPUs (Intel Xeon), summing to 4.3 min.", "PBEsol+U search for the lowest filling of the orbitals (18 atoms, 2×2×2 k-mesh, spin-polarised, light settings): 3.9 min on 4 vCPUs (Intel Xeon).", "Together these used 14 vCPU-hours."]}}